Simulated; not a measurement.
{"formula": "TbNiC2", "space_group": "Amm2", "property": "Bader charges", "method": {"name": "r²SCAN, with Bader's analysis of the density", "program": "our DFT code", "known_error": "In our tests on ten compounds of lanthanides with 4f in the core, our DFT code's charge on the lanthanide was 0.03 to 0.08 e higher than VASP's, and no other element's differed by more."}, "notes": ["A Bader charge is not an oxidation state: in a salt it's usually smaller, and in an alloy it also counts how the atoms share the space.", "Our own script averages the atoms' charges, and gives any maximum of the density on a bond between two like atoms of a non-metal or metalloid to those atoms.", "Electrons between the atoms, as in an electride, count as an atom's unless the density has a maximum there.", "The remaining notes are on the crystal's structure and ground state.", "Tb is calculated as trivalent, with its 4f electrons held in the core, so their moment and levels are left out. Its PAW file is pslibrary's, regenerated with an added f projector that was set by agreement with VASP."], "values": {"mean_charges_e": {"Tb": 1.77, "Ni": 0.11, "C": -0.94}, "mean_basin_volumes_Å3": {"Tb": 14.9, "Ni": 12.4, "C": 10.7}}, "structure": {"cell": {"a": 3.627, "b": 4.483, "c": 5.991}, "sites": [["Tb", "2a", 0, 0, 0], ["Ni", "2b", 0.5, 0, 0.3901], ["C", "4e", 0.5, 0.1524, 0.6996]], "relaxed_in": "r²SCAN", "starting_structure": "a calculated one from the Materials Project"}, "ground_state": {"method": "r²SCAN", "program": "our DFT code", "energy_above_hull_meV_per_atom": 0, "magnetic_order_without_4f_moments": "none"}, "run_times": {"this_property": ["Our DFT code, r²SCAN single point with Bader charges (4 atoms, 4,050 k-points): 33 s on 4 vCPUs (AMD EPYC)."]}}